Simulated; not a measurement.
{"what": "the O 1s and W 4f XPS lines at a defect", "defect": "interstitial O", "place": "3.3 Å inside the electrode from interface 1", "stack": "amorphous Al₂O₃ between W(110) electrodes with 6.2 more O per nm²", "series": ["XPS lines: Interstitial O, in a stack of amorphous Al₂O₃ between W(110) electrodes with 6.2 more O per nm², by its depth", "XPS lines: Interstitial O inside the electrode, for amorphous Al₂O₃ between electrodes, by the electrode"], "model": "The clean cell has 259 atoms and an area of 114 Å², with sides of 10.4 and 11.0 Å. It repeats the electrode and the oxide with no vacuum, so it's a shorted capacitor with two interfaces, whose outer planes of metal are 19.1 Å apart. The electrode is 5 atomic planes of bcc W(110). It has r²SCAN's lattice. The oxide has 7 O atoms beyond its formula for each interface. So thin a glass lies partly in layers along the electrodes. The learned potential PET-MAD melted the oxide and cooled it over 19 ps to its bulk's density, with springs that kept the electrode whole and the layers from mixing. r²SCAN took the lowest of 3 such stacks, tried 14 local disturbances on it (none of the last round lowered it by over 0.06 eV), and relaxed its atoms and period. It is one model, and a real interface has many structures. A barrier comes from a straight line through the oxide's inner potentials, extended towards the metal, though in a glass they can bend. ", "method": "XPS binding energies by ΔSCF in VASP 6.6.1, with plane waves to 420 eV and PAW potentials, in the meta-GGA r²SCAN, the meta-GGA LAK and the GGA PBEsol, each self-consistent. A binding energy is the total energy with one core electron taken from one atom, less the ground state's, with the atoms held. The valence electrons relax about the hole. The hole is spherical and has no spin, and the other core electrons are frozen, so there are no multiplets, spin–orbit splittings, satellites or widths. The structures were relaxed beforehand in our DFT code's r²SCAN. The runs have the one k-point (¼, ¼, 0), 0.2 eV of Gaussian smearing and no spin. The electron goes to the Fermi level, so the cell stays neutral. The hole's periodic images are removed by this study's own model of a Gaussian charge between grounded plates, with the oxide's calculated optical permittivity. The metal's electrons screen the hole, partly on its own atom, whose gain is counted in the bands within about 1 eV of the Fermi level. Holes are made only in the metal and within about 5.5 Å of it, since in so small a cell a further one and its images can pull the oxide's conduction band down to the Fermi level. The defect has the lowest form that a search found near its site, from starts that were built by rule or proposed by learned potentials. It's named as it was built, and its bonds show what it became. Only a few of the added and near atoms have a hole. Most near ones were picked for a bond to an added atom or for the largest change of their potential in our DFT code, so they aren't typical. The Fermi level sets its charge. Its own images are removed by that model too, with the static permittivity and a charge that is fitted to the far atoms' levels. The PAW files are Al_GW, O and W_sv_GW. Where mixing didn't settle, a run went on by direct minimisation, and any error from FEXCP is that first try's.", "known_errors": "Against measurements, this study's HSE06 values (r²SCAN's at metals) were off on average by 0.32 eV (28.4%) in 55 shifts of atoms at interfaces or defects (with the right sign in 50 of the 51 of 0.3 eV or more), 0.33 eV (12.1%) in 16 shifts between layers (with the right sign in 16 of the 16 of 0.3 eV or more) and 0.42 eV (42% of a typical shift of 1 eV) in 38 lines counted from another element's or from a metal's Fermi level. Our marks are 25% with nine right signs in ten for each of the first two groups, and 0.5 eV for the third. By those, the first misses. Without GeO₂'s values, whose miss led us to change Ge's PAW file, the first group was 0.29 eV (26.6%) off, and the first misses. 49 more measured values have no calculated one. A measured peak's assignment to a bonding is itself often inferred, and some were measured on another shell, as Ga's and Ge's 3d. Of the shifts in the first two groups, O's 12 were 0.50 eV (32.1%) off; W's 3 were 0.08 eV (22%) off, too small. As a test of the frozen core, HSE06's shifts between gas molecules were set against all-electron ΔSCF in PySCF: O 1s was, on average over 15 shifts, 0.02 eV (1%) off; W 4f was, in one shift, 0.20 eV (5%) too large. The oxide's binding energies include this model's interface dipole, and are probably too high: against 18 measurements, such stacks' barriers for electrons in our DFT code's HSE06 were 0.8 eV off on average (25%) with oxidised interfaces and 1.3 eV (42%) with stoichiometric ones, mostly too low. In r²SCAN, in two stacks on Ru, a 4 × 4 mesh of k-points lowered the metal's line by 0.12 to 0.13 eV, which can be most of a metal atom's shift, and six of the oxide's by up to 0.06 eV (6% of a shift of 1 eV). In four stacks, twice the area moved eight of the oxide's lines by −0.07 to +0.12 eV. It raised most those whose hole draws part of an electron into the oxide, as happens where the barrier is low. ", "conventions": "A shift is positive where the binding energy is higher, and counts from a layer's mean line in the clean stack: O 1s from that of the amorphous Al₂O₃ and W 4f from that of the electrode. A mean line is that of the layer's regular inner atoms, with their mean initial state and the mean screening of up to three of them. In the oxide they are those 3 to 5.5 Å from the metal, which screens them more than it would a thick film, and so unevenly that this zero is uncertain by a few tenths of an eV. A shift's initial-state part is that of the core's Kohn–Sham level in the ground state, and its final-state part is the rest, which comes from how the hole is screened. Each binding energy is calculated as a difference from the same line in a gas, and put on an absolute scale by the measured O 1s at 539.9 eV in H₂O (as given in Huang, J. Chem. Theory Comput., 20, 7990, 2024) and W 4f₇/₂ at 37.92 eV in W(CO)₆ (as given in Chen, Lawrence Berkeley Laboratory preprint LBL-11443, 1980). A shift uses no measured value. Bader charges are our DFT code's, in r²SCAN, without the hole. Atoms keep their numbers in the clean stack. A depth counts from the plane that divides two layers, which an interface's own atoms can lie on either side of. Added atoms follow the last. A change is an atom's binding energy with the defect, less its own in the clean stack. Places in Å count from the defect's centre, with z across the layers.", "mean_lines_of_the_clean_stack": [{"line": "W 4f", "layer": "electrode", "inner_atoms": 16, "of_which_a_hole_counts_in_the_mean": 1, "shift_eV": "the zero", "W 4f₇/₂ binding energy from the Fermi level, eV": {"r²SCAN": 31.12, "LAK": 31.19, "PBEsol": 31.16}, "standard_deviation_of_their_initial_state_shifts_in_PBEsol_eV": 0.02}, {"line": "O 1s", "layer": "amorphous Al₂O₃", "inner_atoms": 35, "of_which_a_hole_counts_in_the_mean": 3, "shift_eV": "the zero", "O 1s binding energy from the Fermi level, eV": {"r²SCAN": 532.08, "LAK": 532.12, "PBEsol": 532.11}, "standard_deviation_of_their_initial_state_shifts_in_PBEsol_eV": 0.33, "part of the line that is screening by the other layers, in the continuum model, eV": -0.52}], "the_same_atoms_in_the_clean_stack": [{"atom": "W43", "place": "4.4 Å into the electrode from the electrode's outer plane at interface 2", "bonds_angstrom": {"W26": 2.723, "W55": 2.727, "W47": 2.728, "W36": 2.729, "W42": 2.737, "W39": 2.749, "W23": 2.781, "W58": 2.812, "W38": 3.164, "W40": 3.167, "W30": 3.178, "W19": 3.192, "W51": 3.194, "W62": 3.196}, "bader_charge": 0.01, "W 4f shift, eV": {"r²SCAN": -0.02, "LAK": -0.03, "PBEsol": -0.01}, "parts_of_PBEsol's_shift_eV": {"initial_state": 0.02, "final_state": -0.03}, "W 4f₇/₂ binding energy from the Fermi level, eV": {"r²SCAN": 31.09, "LAK": 31.16, "PBEsol": 31.15}}, {"atom": "W51", "place": "2.2 Å into the electrode from the electrode's outer plane at interface 1", "bonds_angstrom": {"W68": 2.679, "W52": 2.71, "W55": 2.727, "W49": 2.743, "W39": 2.744, "W58": 2.76, "W36": 2.765, "W71": 2.782, "W54": 3.136, "W56": 3.166, "W33": 3.17, "W43": 3.194, "W75": 3.228, "W65": 3.267}, "bader_charge": 0.0, "W 4f shift, eV": {"r²SCAN": 0.08, "LAK": 0.1, "PBEsol": 0.06}, "parts_of_PBEsol's_shift_eV": {"initial_state": 0.04, "final_state": 0.02}, "W 4f₇/₂ binding energy from the Fermi level, eV": {"r²SCAN": 31.2, "LAK": 31.29, "PBEsol": 31.22}}], "with_the_defect": [{"place": "3.3 Å into the electrode from the electrode's outer plane at interface 1", "new_bonds_angstrom": {"W38–O260": 2.63, "W39–O260": 1.96, "W43–O260": 2.06, "W51–O260": 2.04, "W54–O260": 2.57, "W58–O260": 1.95}, "broken_bonds_angstrom": {"W39–W58": 3.79}, "atoms_with_a_hole": [{"atom": "O260", "which": "added", "place": "3.3 Å into the electrode from the electrode's outer plane at interface 1", "bonds_angstrom": {"W58": 1.949, "W39": 1.959, "W51": 2.037, "W43": 2.056, "W54": 2.571, "W38": 2.631}, "bader_charge": -1.32, "O 1s shift, eV": {"r²SCAN": 0.04, "LAK": -0.2, "PBEsol": 0.29}, "parts_of_PBEsol's_shift_eV": {"initial_state": 2.12, "final_state": -1.83}, "O 1s binding energy from the Fermi level, eV": {"r²SCAN": 532.11, "LAK": 531.91, "PBEsol": 532.4}}, {"atom": "W43", "which": "bonded to the added O", "place": "4.4 Å into the electrode from the electrode's outer plane at interface 2", "bonds_angstrom": {"O260": 2.056, "W47": 2.687, "W26": 2.722, "W23": 2.743, "W42": 2.748, "W36": 2.756, "W55": 2.789, "W30": 3.126, "W40": 3.138, "W19": 3.22, "W62": 3.247}, "bader_charge": 0.26, "W 4f shift, eV": {"r²SCAN": 0.2, "LAK": 0.21, "PBEsol": 0.18}, "parts_of_PBEsol's_shift_eV": {"initial_state": 0.28, "final_state": -0.1}, "W 4f₇/₂ binding energy from the Fermi level, eV": {"r²SCAN": 31.32, "LAK": 31.4, "PBEsol": 31.34}, "change_eV": {"r²SCAN": 0.22, "LAK": 0.24, "PBEsol": 0.19}, "parts_of_PBEsol's_change_eV": {"initial_state": 0.26, "final_state": -0.07}}, {"atom": "W51", "which": "bonded to the added O", "place": "2.2 Å into the electrode from the electrode's outer plane at interface 1", "bonds_angstrom": {"O260": 2.037, "W68": 2.625, "W52": 2.646, "W49": 2.732, "W55": 2.789, "W71": 2.796, "W36": 2.813, "W56": 3.123, "W33": 3.191, "W65": 3.214, "W75": 3.267}, "bader_charge": 0.29, "W 4f shift, eV": {"r²SCAN": 0.28, "LAK": 0.31, "PBEsol": 0.23}, "parts_of_PBEsol's_shift_eV": {"initial_state": 0.28, "final_state": -0.05}, "W 4f₇/₂ binding energy from the Fermi level, eV": {"r²SCAN": 31.39, "LAK": 31.5, "PBEsol": 31.38}, "change_eV": {"r²SCAN": 0.19, "LAK": 0.21, "PBEsol": 0.16}, "parts_of_PBEsol's_change_eV": {"initial_state": 0.24, "final_state": -0.08}}], "near_atoms_angstrom": {"O260": [0.0, 0.0, 0.0], "W58": [1.21, -0.7, 1.36], "W39": [-0.5, 1.3, -1.38], "W51": [-1.69, 0.15, 1.13], "W43": [-0.18, -1.63, -1.24], "W54": [0.8, 2.19, 1.08], "W38": [2.31, 0.45, -1.18], "W55": [-1.38, -2.62, 1.08], "W36": [-2.84, -0.92, -1.21], "W42": [2.49, -2.28, -1.14], "W49": [-1.87, 2.87, 1.06], "W71": [-0.39, 1.1, 3.41], "W26": [1.06, -0.57, -3.41], "W62": [1.31, -3.3, 1.12], "W33": [-3.09, 1.84, -1.19], "W75": [-0.16, -1.54, 3.47], "W19": [-1.65, 0.15, -3.48]}, "PBEsol's initial-state changes of the near atoms' lines, with no hole, eV": {"W58 4f": -0.01, "W39 4f": 0.06, "W51 4f": 0.24, "W43 4f": 0.26, "W54 4f": 0.14, "W38 4f": 0.14, "W55 4f": 0.03, "W36 4f": -0.03, "W42 4f": 0.02, "W49 4f": 0.03, "W71 4f": 0.05, "W26 4f": 0.01, "W62 4f": -0.01, "W33 4f": 0.01, "W75 4f": 0.0, "W19 4f": -0.02}}], "agreement_of_the_functionals_on_the_changes": {"margin": 0.1, "all methods": {"on_each_atom's_sign": {"agree": 2, "disagree": 0}, "on_each_pair's_order": {"agree": 0, "disagree": 0, "too_close_to_tell": 1}}, "LAK against r²SCAN": {"on_each_atom's_sign": {"agree": 2, "disagree": 0}, "on_each_pair's_order": {"agree": 0, "disagree": 0, "too_close_to_tell": 1}, "mean_difference": 0.02, "mean_absolute_difference_as_percent_of_the_mean_size": 9.8, "mean_absolute_difference_in_changes_between_atoms_as_percent_of_their_mean_size": null}, "PBEsol against r²SCAN": {"on_each_atom's_sign": {"agree": 2, "disagree": 0}, "on_each_pair's_order": {"agree": 0, "disagree": 0, "too_close_to_tell": 1}, "mean_difference": -0.03, "mean_absolute_difference_as_percent_of_the_mean_size": 14.6, "mean_absolute_difference_in_changes_between_atoms_as_percent_of_their_mean_size": null}}, "median minutes for one hole on 32 CPUs, with each functional starting from the last one's orbitals": {"PBEsol": 10.9, "r²SCAN": 9.2, "LAK": 9.5}, "run_times": ["single points of the ground state in VASP, in PBEsol, then r²SCAN, then LAK, 2 runs (259 to 260 atoms): 1,013 to 1,921 s each on 32 vCPUs (AMD EPYC).", "single points with a core hole in VASP, in PBEsol, then r²SCAN, then LAK, 9 runs (259 to 260 atoms): 1,191 to 3,821 s each on 32 vCPUs (AMD EPYC)."]}